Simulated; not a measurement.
{"formula": "KCr(CO3)(PO4)", "space_group": "P2_1", "property": "orbital make-up of the electronic states", "method": {"name": "r²SCAN+U (U = 1 eV on Cr), with Löwdin's projections of the states", "program": "our DFT code", "known_error": "In our tests on eleven compounds of Cr to Ni, VASP's U, which acts on other orbitals than our DFT code's, gave the d states 1 to 9 points more of the valence edge, in one made the lowest empty state another band's, and moved the d states' centre up by up to 0.4 eV and the anion's p down by up to 0.6 in the five where those were compared, while another choice of orbitals often changes a share by 10 to 60% of itself."}, "notes": ["Our DFT code projects the states on free atoms' orbitals, made orthogonal by Löwdin's method, and our own script averages over energy, so counts and shares are approximate.", "A shell's centre is the mean energy of the middle 80% of its filled states, over all its element's atoms, and its marks are the means around their 10% and 90% points. Its count includes its share of the bonds, so a formally empty shell has one too.", "What a shell has below the lowest energy that is counted, as in the 2s bands of N, O and F, is left out, so its count can be short.", "Energies are from the valence-band top, and states are counted down to −12 eV, or −17 for K 3p. A shell may have gaps between its marks, so its centre is a mean and needn't be a level. Weight in a distant band can pull a mark far out, and the centre too.", "The U lowers the filled states of the shell that it acts on and raises the empty ones, so these figures depend on its size.", "The shares of the highest filled and the lowest empty state are means over any states that are degenerate with them. Those within 0.3 eV can differ, since a flatter band nearby can outweigh that state.", "The rest of the states lies in shells that aren't named, such as most elements' outer s, or in no orbital, as between the atoms. Most metals' empty p shells aren't projected on, so their neighbours' counts and shares take in part of that weight.", "The remaining notes are on the crystal's structure and ground state.", "r²SCAN+U can choose the wrong magnetic order, or give one to a crystal that really has none."], "caution": "The crystal's structure or ground state is in some doubt; see the notes after the results.", "structure": {"cell": {"a": 5.014, "b": 6.15, "c": 9.405, "beta": 81.18}, "sites": [["K", "2a", 0.0958, 0, 0.3419], ["Cr", "2a", 0.2681, 0.9292, 0.842], ["C", "2a", 0.4573, 0.9257, 0.5962], ["P", "2a", 0.3061, 0.4267, 0.9352], ["O", "2a", 0.1966, 0.9258, 0.6415], ["O", "2a", 0.0955, 0.4238, 0.0704], ["O", "2a", 0.2667, 0.622, 0.8384], ["O", "2a", 0.2682, 0.2314, 0.837], ["O", "2a", 0.5665, 0.9298, 0.4706], ["O", "2a", 0.4093, 0.9282, 0.0257], ["O", "2a", 0.5906, 0.9208, 0.7085]], "relaxed_in": "r²SCAN+U (U = 1 eV on Cr)", "starting_structure": "a calculated one from the Materials Project"}, "values": {"filled_shells": {"K 3p": {"electrons_per_atom": 6.0, "centre_eV": -11.32, "lower_mark_eV": -11.4, "upper_mark_eV": -11.3}, "Cr 3d": {"electrons_per_atom": 3.9, "centre_eV": -3.14, "lower_mark_eV": -6.8, "upper_mark_eV": -0.5}, "C 2p": {"electrons_per_atom": 1.4, "centre_eV": -5.64, "lower_mark_eV": -6.5, "upper_mark_eV": -3.8}, "P 3p": {"electrons_per_atom": 1.0, "centre_eV": -5.68, "lower_mark_eV": -6.8, "upper_mark_eV": -2.6}, "O 2p": {"electrons_per_atom": 4.9, "centre_eV": -3.25, "lower_mark_eV": -6.9, "upper_mark_eV": -0.8}}, "shares_within_0.3_eV_of_the_valence_band_top_percent": {"O 2p": 63, "Cr 3d": 34, "the rest": 3}, "shares_within_0.3_eV_of_the_conduction_band_bottom_percent": {"Cr 3d": 62, "O 2p": 34, "P 3p": 1, "the rest": 4}, "shares_of_the_highest_filled_state_percent": {"O 2p": 60, "Cr 3d": 37, "the rest": 3}, "shares_of_the_lowest_empty_state_percent": {"Cr 3d": 65, "O 2p": 30, "P 3p": 1, "the rest": 3}, "other_spins_edge_below_the_valence_band_top_eV": 0.47, "other_spins_edge_above_the_conduction_band_bottom_eV": 1.74, "top_and_bottom_have_opposite_spins": false}, "ground_state": {"method": "r²SCAN+U", "program": "our DFT code", "energy_above_hull_meV_per_atom": 51, "magnetic_order": "ferromagnetic", "kind_of_order_is_decided_in_this_method": false}, "notes_on_the_results": {"notes": ["The highest energy at which K 3p holds most of the states is −11.25 eV, and the next band begins 2.00 eV above that.", "The remaining notes are on the crystal's structure and ground state.", "The crystal's relaxation moved far from the starting structure.", "The magnetic order is undecided, since the lowest states are too close to rank with confidence.", "The electrons with a U may settle in several states, and this is the lowest that a search found in this cell.", "In our tests on oxides of tetravalent or pentavalent Cr, so narrow a gap in r²SCAN with a U was typically a quarter of HSE06's. So it may be several times too narrow, though the only one that we could set against measurement was too wide."]}, "run_times": {"this_property": ["Our DFT code, r²SCAN+U single point with density of states (22 atoms, 120 k-points, 594-point k-mesh for the density of states, spin-polarised): 4.6 min on 16 vCPUs (Intel Xeon)."]}}